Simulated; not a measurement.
{"formula": "Ba3PtIn", "space_group": "C2/m", "property": "orbital make-up of the electronic states", "method": {"name": "r²SCAN, with Löwdin's projections of the states", "program": "our DFT code", "known_error": "In our tests on 61 crystals, our DFT code and VASP agreed within 0.05 eV on a centre and 1 point on a share nine times in ten, but another choice of orbitals often changes a share by 10 to 60% of itself, and typically moves a centre by 0.1 eV, or by 0.3 for an early metal's d and 0.7 for a metal's p."}, "notes": ["Our DFT code projects the states on free atoms' orbitals, made orthogonal by Löwdin's method, and our own script averages over energy, so counts and shares are approximate.", "A shell's centre is the mean energy of the middle 80% of its filled states, over all its element's atoms, and its marks are the means around their 10% and 90% points. Its count includes its share of the bonds, so a formally empty shell has one too.", "Energies are from the Fermi level, and states are counted down to −12 eV, or −17 for Ba 5p, In 5s and In 5p. A shell may have gaps between its marks, so its centre is a mean and needn't be a level. Weight in a distant band can pull a mark far out, and the centre too.", "Densities of states are of both spins, and are converged to about 5%, except beside narrow peaks and in dips. Those at the Fermi level are averaged over about 0.1 eV, so beside a steep edge they take in its tail.", "The rest of the states lies in shells that aren't named, such as most elements' outer s, or in no orbital, as between the atoms. Most metals' empty p shells aren't projected on, so their neighbours' counts and shares take in part of that weight.", "The empty d shell of Ba is projected on for the shares, and not for the counts.", "The d shell of Ba is wide enough to take in part of the neighbours' states, so its weight at the Fermi level can be too high.", "These states are calculated without spin–orbit coupling, which would split Ba 5p, In 5p and Pt 5d."], "structure": {"cell": {"a": 17.51, "b": 4.682, "c": 12.522, "beta": 122.8}, "sites": [["Ba", "4i", 0.1295, 0, 0.4602], ["Ba", "4i", 0.3446, 0, 0.1911], ["Ba", "4i", 0.3696, 0, 0.8261], ["Pt", "4i", 0.2601, 0, 0.3565], ["In", "4i", 0.0576, 0, 0.9144]], "relaxed_in": "r²SCAN", "starting_structure": "a calculated one from the Alexandria database"}, "values": {"filled_shells": {"Ba 5p": {"electrons_per_atom": 6.0, "centre_eV": -14.19, "lower_mark_eV": -14.5, "upper_mark_eV": -13.9}, "Pt 5d": {"electrons_per_atom": 9.5, "centre_eV": -2.9, "lower_mark_eV": -3.2, "upper_mark_eV": -2.7}, "In 5s": {"electrons_per_atom": 1.7, "centre_eV": -4.93, "lower_mark_eV": -5.6, "upper_mark_eV": -3.3}, "In 5p": {"electrons_per_atom": 2.8, "centre_eV": -0.8, "lower_mark_eV": -4.1, "upper_mark_eV": -0.2}}, "states_at_the_fermi_level_per_eV_per_atom": 0.69, "mean_states_per_eV_per_atom_in_ranges_from_the_fermi_level": {"−1.5 to 0 eV": 0.65, "−0.3 to 0 eV": 0.67, "0 to 0.3 eV": 0.67, "0 to 1.5 eV": 1.11}, "shares_at_the_fermi_level_percent": {"Ba 5d": 55, "In 5p": 23, "In 5s": 2, "Pt 5d": 2, "the rest": 18}, "states_at_the_fermi_level_per_eV_per_atom_of_its_element": {"Ba 5d": 0.63, "Pt 5d": 0.061, "In 5s": 0.064, "In 5p": 0.81}}, "ground_state": {"method": "r²SCAN", "program": "our DFT code", "energy_above_hull_meV_per_atom": 75, "magnetic_order": "none"}, "notes_on_the_results": {"notes": ["Within 1.5 eV of the Fermi level the density of states, per eV and atom and averaged over about 0.1 eV, is highest (1.62) at +1.35 eV. Within 1.5 eV of the Fermi level it is lowest (0.24) at the lower end of that range."]}, "run_times": {"this_property": ["Our DFT code, r²SCAN single point with density of states, 2 runs (10 atoms, 8×8×8 k-mesh, 15×15×15 k-mesh for the density of states): 5.5 to 6.2 min each on 16 vCPUs (AMD EPYC).", "Of these, the runs added for the analysis of the shells (methods run: r²SCAN) used 88 vCPU-minutes.", "Of these, the runs added for the analysis of the Fermi level (methods run: r²SCAN) used 99 vCPU-minutes.", "A calculation may also rest on runs that weren't added for it."]}}